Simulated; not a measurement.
{"formula": "Sc4AgInAl2", "space_group": "R-3m", "property": "Bader charges", "method": {"name": "r²SCAN, with Bader's analysis of the density", "program": "our DFT code", "known_error": "In our tests on over 100 crystals, our DFT code's and VASP's mean charges of an element differed by 0.01 e in the median, and by about 0.3 e at most, in perchlorates, where our DFT code's match a calculation with all the electrons."}, "notes": ["Sites are numbered by element in the order of the structure's list, and are given only where an element's atoms differ by 0.05 e or more.", "A Bader charge is not an oxidation state: in a salt it's usually smaller, and in an alloy it also counts how the atoms share the space.", "Our own script averages the atoms' charges, and gives any maximum of the density on a bond between two like atoms of a non-metal or metalloid to those atoms.", "Electrons between the atoms, as in an electride, count as an atom's unless the density has a maximum there."], "values": {"mean_charges_e": {"Sc": 1.39, "Ag": -1.5, "In": -1.42, "Al": -1.32}, "charges_of_unlike_sites_e": {"Sc1": 1.36, "Sc2": 1.42}, "mean_basin_volumes_Å3": {"Sc": 12.7, "Ag": 27.1, "In": 30.4, "Al": 27.4}}, "structure": {"cell": {"a": 4.862, "c": 23.897}, "sites": [["Sc", "6c", 0, 0, 0.1223], ["Sc", "6c", 0, 0, 0.3727], ["Ag", "3a", 0, 0, 0], ["In", "3b", 0, 0, 0.5], ["Al", "6c", 0, 0, 0.2506]], "relaxed_in": "r²SCAN", "starting_structure": "a calculated one from the Alexandria database"}, "ground_state": {"method": "r²SCAN", "program": "our DFT code", "energy_above_hull_meV_per_atom": 37, "magnetic_order": "none"}, "run_times": {"this_property": ["Our DFT code, r²SCAN single point with Bader charges (8 atoms, 500 k-points): 12 s on 4 vCPUs (AMD EPYC)."]}}